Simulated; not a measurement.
{"formula": "Cu2O(SeO3)", "space_group": "P2_13", "property": "magnetic ground state among collinear orders", "method": {"name": "r²SCAN+U (U = 3 eV on Cu)", "program": "dft", "known_error": "It can choose the wrong order, or give one to a crystal that really has none, and on three antiferromagnets of divalent Cu in our tests, r²SCAN with a U made the strongest coupling 1.3 to 1.9 times the measured one. Its competing phases and elements may have used any of our builds. Put on one zero, their energies agreed within 0.13 meV per atom in nine of ten, but about one magnetic run in fifty ended in another state."}, "notes": ["The moments are spins alone, and a site's is that within a sphere whose radius is about 0.4 of its atom's shortest bond.", "A label such as Cu1 counts that element's sites, in the structure's order.", "In our tests on ten oxides and oxychlorides of divalent Cu, the gap in r²SCAN with a U missed measured ones by 0.4 eV on average, and was from 1.0 too narrow to 0.4 too wide."], "caution": "Some of these results are doubtful; see the notes after them.", "values": {"magnetic_order": "ferrimagnetic", "kind_of_order_is_decided_in_this_method": true, "net_moment_μB_per_formula_unit": 1.0, "magnetisation_T": 0.13, "site_moments_μB": {"Cu1": -0.67, "Cu2": 0.69, "O1": 0.15, "O2": 0.13, "O4": 0.06}, "list_of_orders": [{"order": "the ground state's order (spins opposed in all of the Cu1–Cu2 pairs at 3.05 Å and none of the Cu2–Cu2 pairs at 3.06 Å)", "energy_meV_per_magnetic_atom": -10.1}, {"order": "spins opposed in 3/4 of the Cu1–Cu2 pairs at 3.05 Å and none of the Cu2–Cu2 pairs at 3.06 Å", "energy_meV_per_magnetic_atom": -7.6}, {"order": "spins opposed in all of the Cu1–Cu2 pairs at 3.05 Å and half of the Cu2–Cu2 pairs at 3.06 Å", "energy_meV_per_magnetic_atom": -7.2}, {"order": "parallel spins", "energy_meV_per_magnetic_atom": 0}]}, "measured": ["The measured magnetic order is ferrimagnetic, one Cu spin in four reversed, in a long helix, at 20 K, by neutron diffraction, on a powder (Franke et al., arXiv:1807.11333, 2018).", "The measured net moment is 1 μB per formula unit, at 2 K, by SQUID magnetometry, on a single crystal (Miller et al., arXiv:1006.4676, 2010).", "A real order can be non-collinear, or repeat over a longer distance than any of the few arrangements that are calculated.", "A measured moment includes the orbital part, which a calculation without spin–orbit coupling leaves out.", "Measured: net moment 0.143 μB/atom (at 2 K, by SQUID magnetometry, on a single crystal).", "Measured: saturation moment per atom 0.1429 μB (single crystal, 2 K, SQUID magnetometry).", "Measured: saturation moment per atom 0.151 μB (single crystal, 5 K, magnetometry)."], "structure": {"cell": {"a": 8.938}, "sites": [["Cu", "4a", 0.3637, 0.3637, 0.3637], ["Cu", "12b", 0.1161, 0.3774, 0.1277], ["Se", "4a", 0.0385, 0.0385, 0.0385], ["Se", "4a", 0.7912, 0.7912, 0.7912], ["O", "4a", 0.2392, 0.2392, 0.2392], ["O", "4a", 0.4872, 0.4872, 0.4872], ["O", "12b", 0.0188, 0.2824, 0.7321], ["O", "12b", 0.0209, 0.7184, 0.4375]], "relaxed_in": "r²SCAN+U (U = 3 eV on Cu)", "starting_structure": "a calculated one from the Materials Project"}, "ground_state": {"method": "r²SCAN+U", "program": "dft", "energy_above_hull_meV_per_atom": 2}, "notes_on_the_results": {"notes": ["By their coarse meshes of k-points, the list's energies can be several meV off.", "Spins are opposed in all of the Cu1–Cu2 pairs at 3.06 Å and in none of the Cu2–Cu2 pairs at 3.23 Å.", "This is the lowest state found from 79 collinear starts. The list's distances and energies, per Cu, are from rougher runs with fewer k-points, on the structure relaxed from parallel spins. With the two compared states relaxed and with the full k-points, this state lies 11.2 meV per Cu below parallel spins. The list leaves out further states, from −6.2 up.", "The electrons with a U may settle in several states, and this is the lowest that a search found in this cell."]}}